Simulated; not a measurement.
{"formula": "BaIrO4", "space_group": "P-1", "property": "Bader charges", "method": {"name": "r²SCAN, with Bader's analysis of the density", "program": "our DFT code", "known_error": "In our tests on over 100 crystals, our DFT code's and VASP's mean charges of an element differed by 0.01 e in the median, and by about 0.3 e at most, in perchlorates, where our DFT code's match a calculation with all the electrons."}, "notes": ["Sites are numbered by element in the order of the structure's list, and are given only where an element's atoms differ by 0.05 e or more.", "A Bader charge is not an oxidation state: in a salt it's usually smaller, and in an alloy it also counts how the atoms share the space.", "Our own script averages the atoms' charges, and gives any maximum of the density on a bond between two like atoms of a non-metal or metalloid to those atoms.", "The values leave out spin–orbit coupling.", "The remaining notes are on the crystal's structure and ground state.", "The magnetic orders were compared without spin–orbit coupling, which is strong on Ir, and can change which is lowest.", "r²SCAN can choose the wrong magnetic order, or give one to a crystal that really has none."], "caution": "The crystal's structure or ground state is in some doubt; see the notes after the results.", "values": {"mean_charges_e": {"Ba": 1.67, "Ir": 2.17, "O": -0.96}, "charges_of_unlike_sites_e": {"O1": -0.92, "O2": -1.02, "O3": -0.98, "O4": -0.93}, "mean_basin_volumes_Å3": {"Ba": 24.8, "Ir": 11.2, "O": 15.0}}, "structure": {"cell": {"a": 5.677, "b": 6.207, "c": 6.346, "alpha": 102.33, "beta": 109.86, "gamma": 100.52}, "sites": [["Ba", "2i", 0.1447, 0.2479, 0.3365], ["Ir", "2i", 0.4966, 0.2516, 0.9962], ["O", "2i", 0.2091, 0.139, 0.7269], ["O", "2i", 0.3077, 0.9627, 0.0667], ["O", "2i", 0.3224, 0.6602, 0.6849], ["O", "2i", 0.3229, 0.5075, 0.0783]], "relaxed_in": "r²SCAN", "starting_structure": "a calculated one from the Alexandria database"}, "ground_state": {"method": "r²SCAN", "program": "our DFT code", "energy_above_hull_meV_per_atom": 71, "magnetic_order": "antiferromagnetic", "kind_of_order_is_decided_in_this_method": false}, "notes_on_the_results": {"notes": ["The basins leave out 3% of the cell, where the density is under 0.001 electrons per bohr³.", "The remaining notes are on the crystal's structure and ground state.", "The crystal's relaxation began in space group C2/c with 12 atoms in the primitive cell, and didn't keep that symmetry.", "The magnetic order is undecided, since the lowest states are too close to rank with confidence.", "Without a U, the gap in r²SCAN of a compound with moments on an open d shell can be several times too narrow."]}, "run_times": {"this_property": ["Our DFT code, r²SCAN single point with Bader charges (24 atoms, 120 k-points, spin-polarised): 41 s on 16 vCPUs (AMD EPYC)."]}}